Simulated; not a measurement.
{"material": "amorphous SiO₂/largely crystalline HfO₂ with an oxide layer of Ge, at 10.9×10¹⁴ cations/cm²", "family": "thinner and thicker dipole layers between amorphous silica and largely crystalline hafnia", "design": {"dopant": "Ge", "codopant": null, "share": 50, "cations": 12}, "added_cations_1e14_per_cm2": {"Ge": 10.88}, "method": "Learned potentials made this structure. NEP89 quenched the two films, and PET-MAD relaxed them, and then, with every mass set to 25 u, melted the middle of the stack at 5000 K, held it at 3200 K for 4.5 ps, cooled it to 1400 K in 9 ps and then to 100 K, and relaxed it. r²SCAN at 500 eV (PAW, Γ point, dipole correction) then relaxed it for up to 12 steps, towards 0.12 eV/Å. Atoms tagged 0 stayed where the potentials put them, and those tagged 2 moved as one body. The undoped stacks' and crystalline oxides' values were calculated beforehand in the DFT code, with the same PAW files. A threshold shift is the vacuum step of a blank, which is the same stack with a layer of HfO₂, less this stack's. The blank's layer has as many cations as this one. What HSE06 adds to the blank is taken from a blank with eight. No cell was tested for whether bonds still join the silica to the hafnia.", "check_against_measurements": "At this dose the method failed its check. With La, Al and Y, mean shifts from the blank were 0.37 V off, where predicting no shift gives 0.29, though the three came out in the measured order. From the stack with no layer, which wasn't the check's zero, they were 0.20 V off. The measured values were interpolated or scaled from other doses, and the other elements and quantities are unchecked at this one. No measured shift was compared for Ge.", "limits": "There is no silicon channel, gate metal or fixed charge, and the layer was put at the interface by hand. The potentials have no explicit long-range electrostatics. PET-MAD's energies favour large dipoles more than r²SCAN's do, so it probably exaggerates differences between layers. The slab's free faces can set its gap. The melt's height is fixed by an assumed volume for each oxide, which the added thickness mostly repeats.", "note": "This is one small glass. Its step scatters from glass to glass by 0.6 to 1.2 V, depending on the layer, so only the mean of many is a prediction. A state's shares are as the DFT code divides it among the atoms, and another division would give other shares.", "zero_of_the_shifts": "The blank only adds HfO₂ to HfO₂, which should shift nothing, yet its vacuum step lies 0.41 ± 0.05 V from that of the stack with no layer, for an unknown cause. So the zero of these shifts is unsure by about that much, and those from the blank were mostly more negative than the measured ones. This layer's mean shift is negative from the blank and positive from the stack with no layer, so the calculation doesn't show which way it moves a threshold.", "threshold_shift_of_all_cells_V": {"mean": -0.323, "standard_error": 0.074, "cells": 127, "mean_from_the_stack_with_no_layer": 0.088}, "r2SCAN": {"vacuum_step_hafnia_less_silica_eV": -1.311, "slab_gap_eV": 2.995, "highest_filled_state_shares": {"O": 0.95, "Si": 0.0, "Hf": 0.05, "Ge": 0.0}, "lowest_empty_state_shares": {"O": 0.58, "Si": 0.01, "Hf": 0.03, "Ge": 0.37}, "threshold_shift_V": -0.672, "largest_force_left_eV_per_angstrom": 0.075, "dopants": {"Ge": {"effective_coordination_number": 3.97, "oxygen_bond_angstrom": 1.763, "share_of_its_oxygens_on_Si": 0.3, "share_of_its_oxygens_on_Hf": 0.46}}, "Si_O_Si_bridges": 42, "oxygens_on_one_Si": 12, "O_O_bonds": 0}, "structure_from_the_learned_potentials": {"cell_angstrom": [10.5, 10.5, 30.0], "elements": "O O O O Si O Si O O O O O Si O O Si Si Si O Si Si O O O Si O Si O O Si O O O Si O O O O O Si Si O O Si O O O O O Si Si O O O O O O Si Si O Si O O O Si Si O O Si O O Si O O Hf Hf O O O O O O O O O Hf Hf O Hf O Hf Hf Hf Hf O O Hf O Hf O O O O O O O O Hf Hf O Hf Hf Hf O O O Hf O O O O O O Hf O Hf O O O O O O Hf Hf O O O Hf O O O O Hf Hf O Ge Ge O O O O O Ge O O O O O Ge O Ge O O O Ge O Ge O O O O Ge Ge Ge Ge O O O O Ge", "tags": "101100001101111010111001000011101101111100010001011101000000111001010010112112121122211212111222212212111212222211222221211211111212212111122212111111111111111111111111111111111111", "positions_angstrom": [[4.826, 8.452, 9.142], [8.443, 6.073, 7.598], [10.178, 4.023, 14.595], [5.041, 3.515, 13.714], [9.724, 2.888, 8.08], [2.887, 0.908, 7.784], [4.263, 3.494, 6.752], [10.034, 6.24, 5.588], [0.74, 9.386, 9.889], [0.714, 1.514, 14.398], [4.219, 4.968, 6.085], [9.811, 6.64, 10.005], [3.317, 1.878, 9.102], [5.907, 3.957, 11.276], [3.342, 9.115, 11.492], [7.697, 0.242, 5.609], [0.062, 2.787, 13.61], [8.454, 5.959, 5.965], [5.606, 5.554, 9.121], [0.126, 6.372, 11.404], [1.958, 3.797, 11.256], [3.634, 6.554, 7.947], [2.22, 6.694, 5.782], [4.049, 7.727, 13.884], [1.938, 1.7, 6.698], [7.77, 4.581, 5.375], [6.352, 8.117, 5.869], [4.83, 7.526, 5.725], [7.892, 4.977, 9.978], [4.865, 4.411, 12.373], [6.614, 2.81, 9.166], [3.028, 2.708, 5.996], [8.89, 8.794, 8.755], [9.034, 5.591, 9.037], [8.655, 2.882, 6.892], [9.025, 1.839, 9.183], [1.357, 0.007, 12.32], [2.218, 2.636, 10.103], [1.101, 3.137, 12.433], [7.478, 1.506, 9.676], [7.491, 9.409, 8.252], [9.236, 10.458, 5.166], [0.541, 7.594, 7.683], [1.895, 0.64, 13.709], [6.641, 9.567, 5.137], [3.904, 3.24, 8.344], [10.012, 4.357, 8.714], [4.272, 0.863, 9.982], [6.643, 8.289, 7.452], [4.534, 6.824, 9.251], [6.436, 4.324, 9.816], [3.204, 1.602, 13.662], [7.672, 0.173, 7.244], [0.665, 7.835, 11.918], [0.144, 10.117, 7.451], [0.609, 8.67, 5.282], [5.844, 3.1, 6.581], [0.024, 8.908, 8.531], [0.727, 7.261, 6.083], [7.322, 1.73, 5.057], [0.466, 9.412, 11.503], [9.649, 5.843, 12.586], [3.876, 6.633, 10.722], [1.306, 0.767, 5.526], [0.179, 10.134, 5.82], [3.846, 2.801, 14.569], [0.671, 2.4, 7.498], [5.782, 8.795, 11.607], [3.73, 6.478, 6.349], [7.495, 7.1, 5.323], [3.39, 4.199, 11.837], [7.357, 3.101, 5.964], [7.358, 5.473, 20.746], [5.313, 1.875, 21.272], [7.47, 7.076, 24.515], [1.068, 3.578, 20.777], [3.912, 8.408, 16.646], [8.618, 1.826, 24.943], [6.63, 7.217, 16.615], [8.944, 3.577, 23.13], [10.36, 3.648, 19.12], [2.223, 5.416, 20.879], [3.368, 5.322, 24.94], [0.971, 3.573, 22.937], [0.932, 8.825, 24.895], [1.377, 10.397, 20.933], [9.139, 1.977, 18.579], [8.62, 8.824, 24.943], [6.231, 3.651, 20.716], [6.219, 3.578, 22.93], [6.024, 6.434, 14.587], [3.599, 5.209, 19.439], [1.104, 7.098, 20.805], [7.471, 3.576, 24.516], [3.374, 8.829, 24.939], [6.178, 8.827, 24.884], [4.81, 8.828, 23.409], [9.439, 6.763, 15.382], [10.062, 8.826, 23.421], [3.373, 1.826, 24.939], [8.431, 5.56, 17.785], [3.69, 3.576, 23.122], [5.013, 10.298, 14.533], [5.005, 8.798, 21.296], [10.255, 8.913, 21.284], [3.694, 7.077, 23.13], [2.244, 9.877, 14.71], [4.81, 1.828, 23.409], [7.474, 0.075, 24.516], [0.929, 1.828, 24.898], [10.061, 1.827, 23.422], [2.223, 3.575, 24.52], [4.966, 0.106, 20.379], [8.069, 0.239, 19.114], [8.943, 7.079, 23.124], [6.173, 5.327, 24.887], [2.223, 7.076, 24.52], [6.22, 7.075, 22.928], [0.972, 7.079, 22.936], [4.877, 5.328, 21.207], [3.693, 0.079, 23.123], [1.929, 6.528, 15.961], [5.752, 9.387, 18.657], [2.228, 0.076, 24.521], [2.569, 0.965, 17.542], [3.806, 2.453, 17.996], [0.255, 1.774, 21.217], [2.698, 3.238, 19.677], [7.977, 3.187, 19.869], [0.926, 5.33, 24.888], [1.148, 9.016, 17.038], [8.616, 5.329, 24.939], [4.807, 5.326, 23.412], [6.083, 7.109, 20.838], [6.177, 1.829, 24.883], [5.119, 3.846, 19.062], [10.248, 5.207, 21.304], [8.997, 5.15, 19.642], [10.087, 7.012, 19.46], [8.946, 0.076, 23.13], [0.972, 0.075, 22.94], [6.221, 0.075, 22.93], [9.158, 8.909, 19.487], [10.057, 5.329, 23.415], [3.125, 0.537, 20.217], [5.462, 7.98, 17.705], [6.807, 0.527, 17.794], [2.367, 6.899, 18.762], [6.791, 9.937, 16.43], [5.077, 6.792, 18.95], [2.663, 3.962, 14.747], [5.212, 5.984, 12.753], [8.484, 6.994, 16.841], [6.881, 8.18, 14.191], [9.43, 9.933, 11.794], [7.605, 8.152, 20.312], [7.364, 1.412, 11.287], [2.271, 8.635, 20.897], [9.212, 5.44, 14.227], [1.219, 5.234, 10.975], [2.202, 7.684, 17.24], [6.861, 10.428, 9.414], [4.647, 5.748, 15.812], [0.307, 10.392, 19.183], [3.789, 9.146, 14.878], [7.657, 2.01, 17.314], [8.513, 0.796, 12.422], [5.366, 1.23, 18.592], [9.252, 2.302, 12.827], [7.772, 0.431, 13.949], [4.346, 2.452, 16.055], [4.679, 9.685, 10.425], [1.039, 0.211, 17.55], [4.374, 7.722, 12.059], [3.036, 5.147, 15.959], [8.89, 8.491, 17.553], [3.01, 4.416, 17.543], [7.503, 5.186, 14.394], [10.29, 1.277, 17.072], [6.712, 9.823, 14.682]]}, "structure_after_r2SCAN": {"cell_angstrom": [10.5, 10.5, 30.0], "elements": "O O O O Si O Si O O O O O Si O O Si Si Si O Si Si O O O Si O Si O O Si O O O Si O O O O O Si Si O O Si O O O O O Si Si O O O O O O Si Si O Si O O O Si Si O O Si O O Si O O Hf Hf O O O O O O O O O Hf Hf O Hf O Hf Hf Hf Hf O O Hf O Hf O O O O O O O O Hf Hf O Hf Hf Hf O O O Hf O O O O O O Hf O Hf O O O O O O Hf Hf O O O Hf O O O O Hf Hf O Ge Ge O O O O O Ge O O O O O Ge O Ge O O O Ge O Ge O O O O Ge Ge Ge Ge O O O O Ge", "tags": "101100001101111010111001000011101101111100010001011101000000111001010010112112121122211212111222212212111212222211222221211211111212212111122212111111111111111111111111111111111111", "positions_angstrom": [[4.84, 8.412, 9.165], [8.443, 6.073, 7.598], [10.32, 3.855, 14.599], [5.11, 3.342, 13.667], [9.724, 2.888, 8.08], [2.887, 0.908, 7.784], [4.263, 3.494, 6.752], [10.034, 6.24, 5.588], [0.767, 9.314, 9.896], [0.878, 1.372, 14.429], [4.219, 4.968, 6.085], [9.805, 6.594, 10.019], [3.356, 1.844, 9.094], [5.874, 3.832, 11.213], [3.416, 9.082, 11.539], [7.697, 0.242, 5.609], [0.181, 2.603, 13.632], [8.454, 5.959, 5.965], [5.592, 5.506, 9.104], [0.151, 6.259, 11.382], [1.982, 3.705, 11.258], [3.634, 6.554, 7.947], [2.22, 6.694, 5.782], [4.064, 7.556, 13.874], [1.938, 1.7, 6.698], [7.77, 4.581, 5.375], [6.352, 8.117, 5.869], [4.83, 7.526, 5.725], [7.87, 4.945, 9.963], [4.887, 4.285, 12.36], [6.643, 2.758, 9.137], [3.028, 2.708, 5.996], [8.892, 8.792, 8.756], [9.018, 5.574, 9.036], [8.655, 2.882, 6.892], [9.057, 1.826, 9.185], [1.374, -0.177, 12.384], [2.264, 2.566, 10.101], [1.141, 2.983, 12.403], [7.519, 1.48, 9.689], [7.491, 9.409, 8.252], [9.236, 10.458, 5.166], [0.541, 7.594, 7.683], [2.002, 0.437, 13.737], [6.641, 9.567, 5.137], [3.904, 3.24, 8.344], [10.012, 4.357, 8.714], [4.316, 0.809, 9.951], [6.643, 8.289, 7.452], [4.532, 6.785, 9.261], [6.426, 4.27, 9.784], [3.337, 1.359, 13.605], [7.672, 0.173, 7.244], [0.698, 7.71, 11.91], [0.144, 10.117, 7.451], [0.609, 8.67, 5.282], [5.844, 3.1, 6.581], [0.024, 8.908, 8.531], [0.727, 7.261, 6.083], [7.322, 1.73, 5.057], [0.486, 9.282, 11.51], [9.701, 5.678, 12.554], [3.901, 6.587, 10.746], [1.306, 0.767, 5.526], [0.179, 10.134, 5.82], [3.972, 2.545, 14.535], [0.671, 2.4, 7.498], [5.847, 8.725, 11.61], [3.73, 6.478, 6.349], [7.495, 7.1, 5.323], [3.387, 4.141, 11.88], [7.357, 3.101, 5.964], [7.608, 5.072, 20.72], [5.58, 1.48, 21.278], [7.764, 6.672, 24.529], [1.318, 3.186, 20.776], [4.081, 8.105, 16.676], [8.912, 1.422, 24.957], [6.809, 6.848, 16.596], [9.238, 3.174, 23.144], [10.602, 3.247, 19.129], [2.475, 5.014, 20.892], [3.661, 4.919, 24.955], [1.264, 3.17, 22.951], [1.225, 8.422, 24.91], [1.62, 10.009, 20.946], [9.373, 1.556, 18.607], [8.913, 8.42, 24.957], [6.487, 3.259, 20.716], [6.512, 3.174, 22.944], [6.148, 6.149, 14.56], [3.853, 4.824, 19.46], [1.365, 6.704, 20.814], [7.764, 3.172, 24.531], [3.667, 8.426, 24.954], [6.471, 8.424, 24.898], [5.103, 8.424, 23.424], [9.528, 6.523, 15.34], [10.355, 8.423, 23.435], [3.666, 1.423, 24.953], [8.664, 5.214, 17.781], [3.983, 3.172, 23.136], [5.121, 10.063, 14.612], [5.28, 8.407, 21.303], [10.515, 8.51, 21.292], [3.988, 6.673, 23.144], [2.346, 9.704, 14.782], [5.103, 1.424, 23.424], [7.767, -0.329, 24.53], [1.222, 1.424, 24.912], [10.355, 1.424, 23.436], [2.517, 3.171, 24.534], [5.204, -0.277, 20.394], [8.278, -0.171, 19.158], [9.236, 6.676, 23.139], [6.467, 4.923, 24.901], [2.517, 6.672, 24.535], [6.514, 6.671, 22.942], [1.266, 6.675, 22.95], [5.137, 4.929, 21.216], [3.987, -0.325, 23.137], [2.047, 6.181, 16.028], [5.996, 9.003, 18.669], [2.521, -0.328, 24.536], [2.815, 0.59, 17.566], [4.059, 2.104, 17.972], [0.503, 1.384, 21.244], [2.939, 2.851, 19.659], [8.221, 2.796, 19.86], [1.219, 4.927, 24.902], [1.341, 8.656, 17.108], [8.909, 4.925, 24.954], [5.1, 4.922, 23.426], [6.337, 6.714, 20.848], [6.471, 1.425, 24.898], [5.365, 3.458, 19.064], [10.498, 4.812, 21.302], [9.255, 4.761, 19.625], [10.356, 6.627, 19.45], [9.24, -0.328, 23.144], [1.265, -0.328, 22.955], [6.514, -0.328, 22.944], [9.408, 8.514, 19.507], [10.351, 4.926, 23.43], [3.365, 0.162, 20.261], [5.659, 7.617, 17.698], [7.025, 0.108, 17.827], [2.632, 6.539, 18.799], [6.977, 9.558, 16.426], [5.317, 6.42, 18.948], [2.762, 3.658, 14.773], [5.297, 5.836, 12.737], [8.652, 6.656, 16.847], [6.928, 7.917, 14.156], [9.45, 9.808, 11.76], [7.866, 7.729, 20.308], [7.448, 1.38, 11.301], [2.516, 8.25, 20.9], [9.312, 5.214, 14.183], [1.231, 5.121, 10.936], [2.397, 7.327, 17.29], [6.881, 10.409, 9.43], [4.748, 5.495, 15.773], [0.515, 10.078, 19.203], [3.878, 8.93, 14.942], [7.891, 1.582, 17.346], [8.554, 0.659, 12.423], [5.578, 0.842, 18.592], [9.332, 2.106, 12.928], [7.798, 0.2, 13.914], [4.511, 2.155, 16.0], [4.725, 9.639, 10.451], [1.271, -0.135, 17.565], [4.433, 7.662, 12.08], [3.174, 4.823, 15.984], [9.064, 8.132, 17.588], [3.246, 4.075, 17.558], [7.611, 4.902, 14.33], [10.524, 0.914, 17.06], [6.813, 9.55, 14.684]]}, "run_times": ["melt and quench of 2 cells with the learned potential PET-MAD, 64 runs (180 atoms): 3,212 to 9,440 s each on 4 vCPUs (AMD EPYC, Intel Xeon).", "r²SCAN relaxation, 128 runs (180 atoms): 86 to 940 s each on 16 vCPUs (AMD EPYC, Intel Xeon).", "HSE06 single point, 4 runs (180 atoms): 495 to 1,134 s each on 16 vCPUs (AMD EPYC)."]}